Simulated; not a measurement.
{"formula": "NaCuCrSe3", "space_group": "P2_1/m", "property": "band gap", "method": {"name": "HSE06, without phonons or spin–orbit coupling", "program": "dft", "known_error": "In our tests HSE06 left no gap in two magnets that are measured to have one of about 1 eV or more."}, "notes": ["The calculation keeps the crystal's symmetry, so it could miss a gap that needs orbitals or charges to order, or atoms to pair.", "The remaining notes are on the crystal's structure and ground state.", "Without a U, r²SCAN can turn an insulating sulfide or selenide with moments into a metal, as r²SCAN did GaV₄S₈ in our tests, though most such metals had no gap in HSE06 either.", "r²SCAN can give a metal moments that are too large, or that the real one lacks, and can choose the wrong order."], "caution": "The crystal's structure or ground state is in some doubt; see the notes after the results.", "values": {"band_gap_eV": 0.0}, "structure": {"cell": {"a": 7.958, "b": 3.694, "c": 8.995, "beta": 109.14}, "sites": [["Na", "2e", 0.2109, 0.25, 0.2441], ["Cu", "2e", 0.0805, 0.25, 0.5972], ["Cr", "2e", 0.6762, 0.25, 0.1541], ["Se", "2e", 0.1127, 0.25, 0.8675], ["Se", "2e", 0.5474, 0.25, 0.856], ["Se", "2e", 0.7566, 0.25, 0.459]], "relaxed_in": "r²SCAN", "starting_structure": "a calculated one from the Alexandria database"}, "ground_state": {"method": "r²SCAN", "program": "dft", "energy_above_hull_meV_per_atom": 37, "band_gap_eV": 0.0, "magnetic_order": "ferromagnetic", "kind_of_order_is_decided_in_this_method": false}, "notes_on_the_results": {"notes": ["Neither spin has a gap at the Fermi level in HSE06.", "The remaining notes are on the crystal's structure and ground state.", "The magnetic order is undecided, since the lowest states are too close to rank with confidence."]}, "run_times": {"this_property": ["HSE06 single point with band energies, 2 runs (12 atoms, 70 k-points, bands at 11 k-points, spin-polarised): 90 s to 1.7 min each on 16 vCPUs (Intel Xeon).", "PBEsol+U single point, 6 runs (12 atoms, 12 k-points, spin-polarised): 8 to 20 s each on 4 vCPUs (Intel Xeon), summing to 83 s.", "PBEsol+U search for the lowest filling of the orbitals (12 atoms, 12 k-points, spin-polarised, light settings): 15 s on 4 vCPUs (Intel Xeon).", "Together these used 58 vCPU-minutes."]}}